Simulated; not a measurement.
{"material": "amorphous SiO₂/largely crystalline HfO₂ with an oxide layer of 75% Al and 25% Zr", "family": "dipole layers between amorphous silica and largely crystalline hafnia", "design": {"dopant": "Al", "codopant": "Zr", "share": 25}, "added_cations_1e14_per_cm2": {"Al": 5.44, "Zr": 1.81}, "method": "Learned potentials made this structure. NEP89 quenched the two films, and PET-MAD relaxed them, and then, with every mass set to 25 u, melted the middle of the stack at 5000 K, held it at 3200 K for 4.5 ps, cooled it to 1400 K in 9 ps and then to 100 K, and relaxed it. r²SCAN at 500 eV (PAW, Γ point, dipole correction) then relaxed it for up to 12 steps, towards 0.12 eV/Å. Atoms tagged 0 stayed where the potentials put them, and those tagged 2 moved as one body. The undoped stacks' and crystalline oxides' values were calculated beforehand in the DFT code, with the same PAW files. A threshold shift is the vacuum step of a blank, which is the same stack with a layer of HfO₂, less this stack's.", "check_against_measurements": "This method missed its check: for six elements, differences between mean shifts were 0.32 V off, where 0.25 was allowed and predicting no change gives 0.44. That supports a large change's direction, and not its size. The other quantities are unchecked. Measured with Al alone, in other stacks: +40 mV for each 10¹⁴/cm² (Suarez-Segovia et al., IEEE Electron Device Letters), and +0.12 V for 0.56 nm of its oxide (Zheng et al., IEEE Transactions on Electron Devices, 2022). No measured shift was compared for Zr.", "limits": "There is no silicon channel, gate metal or fixed charge, and the layer was put at the interface by hand. The potentials have no explicit long-range electrostatics. PET-MAD's energies favour large dipoles more than r²SCAN's do, so it probably exaggerates differences between layers. The slab's free faces can set its gap. The melt's height is fixed by an assumed volume for each oxide, which the added thickness mostly repeats.", "note": "This is one small glass. Its step scatters from glass to glass by 0.6 to 1.2 V, depending on the layer, so only the mean of many is a prediction. A state's shares are as the DFT code divides it among the atoms, and another division would give other shares.", "zero_of_the_shifts": "The blank only adds HfO₂ to HfO₂, which should shift nothing, yet its vacuum step lies 0.26 ± 0.05 V from that of the stack with no layer, for an unknown cause. So the zero of these shifts is unsure by about that much, and those from the blank were mostly more negative than the measured ones.", "threshold_shift_of_all_cells_V": {"mean": 0.137, "standard_error": 0.077, "cells": 126, "mean_from_the_stack_with_no_layer": 0.397}, "r2SCAN": {"vacuum_step_hafnia_less_silica_eV": -1.861, "slab_gap_eV": 3.75, "highest_filled_state_shares": {"Si": 0.01, "O": 0.94, "Hf": 0.04, "Al": 0.0, "Zr": 0.0}, "lowest_empty_state_shares": {"Si": 0.0, "O": 0.4, "Hf": 0.6, "Al": 0.0, "Zr": 0.0}, "threshold_shift_V": -0.052, "largest_force_left_eV_per_angstrom": 0.085, "dopants": {"Al": {"effective_coordination_number": 4.41, "oxygen_bond_angstrom": 1.826, "share_of_its_oxygens_on_Si": 0.41, "share_of_its_oxygens_on_Hf": 0.67}, "Zr": {"effective_coordination_number": 4.63, "oxygen_bond_angstrom": 2.066, "share_of_its_oxygens_on_Si": 0.3, "share_of_its_oxygens_on_Hf": 0.6}}, "Si_O_Si_bridges": 40, "oxygens_on_one_Si": 16, "O_O_bonds": 0}, "structure_from_the_learned_potentials": {"cell_angstrom": [10.5, 10.5, 29.0], "elements": "Si Si O O O O Si Si O Si Si Si O O Si O O O O O Si Si Si O Si Si O O Si Si O Si O O O O O Si Si O O O O O O O O O O O Si O Si O O O Si O O O Si O O O O O O O O Si Si O O O O O O O O Hf Hf O Hf Hf O O Hf O O Hf Hf O O O Hf O O O O O O O Hf O O Hf Hf Hf Hf O O Hf Hf O O O Hf Hf O O O O O O Hf O O Hf Hf O O O O Hf O O Hf O O O Hf O Hf O O Al Al Zr Al O Al Al O O O O O Zr O O O Al O O O", "tags": "010100010111011111010101011000001110111100011011101101011010000110011010122222112222222112211212121211111112222112212221112122121212211111221111111111111111111111111", "positions_angstrom": [[0.085, 1.847, 6.433], [1.01, 8.174, 9.502], [5.733, 1.923, 9.096], [2.187, 0.014, 15.257], [9.48, 2.924, 5.802], [9.494, 8.159, 6.373], [8.336, 3.964, 6.429], [3.394, 9.542, 15.015], [6.788, 7.422, 6.144], [3.246, 4.048, 11.277], [6.837, 1.712, 10.258], [1.671, 2.163, 13.074], [6.843, 3.628, 5.854], [4.367, 5.25, 11.25], [4.439, 6.872, 11.357], [3.01, 3.042, 12.568], [9.62, 10.449, 11.991], [1.232, 9.162, 10.787], [8.656, 5.58, 6.325], [10.222, 6.029, 16.546], [0.212, 9.227, 6.724], [0.336, 4.115, 11.308], [4.4, 2.756, 8.701], [10.066, 3.704, 9.958], [8.275, 7.118, 6.805], [8.656, 7.02, 9.905], [1.625, 0.58, 12.644], [4.267, 8.167, 5.362], [3.259, 9.254, 6.112], [3.869, 7.798, 8.48], [1.657, 8.867, 6.001], [5.261, 3.991, 6.115], [7.821, 1.511, 13.229], [10.078, 5.179, 12.189], [3.588, 4.308, 18.32], [4.216, 2.88, 5.49], [5.812, 7.424, 12.229], [8.036, 0.194, 12.326], [7.399, 7.993, 12.273], [3.606, 3.13, 10.014], [1.594, 2.156, 5.884], [10.28, 0.24, 6.237], [2.362, 7.375, 8.908], [4.618, 7.67, 9.945], [1.465, 2.524, 14.684], [8.092, 7.309, 8.425], [8.339, 1.719, 9.636], [2.896, 7.91, 14.91], [6.518, 2.847, 11.373], [3.715, 9.208, 7.683], [6.835, 2.808, 12.992], [8.056, 8.239, 10.825], [5.203, 6.975, 6.041], [2.805, 4.834, 15.645], [8.313, 3.641, 8.009], [0.452, 2.779, 12.22], [0.634, 9.854, 12.166], [0.012, 2.103, 8.035], [10.302, 7.118, 9.834], [4.516, 6.73, 7.481], [3.172, 1.799, 6.161], [5.078, 5.465, 5.416], [3.427, 1.845, 7.772], [0.775, 6.213, 14.282], [1.811, 4.734, 10.991], [3.462, 0.288, 5.605], [4.916, 3.97, 7.728], [4.389, 9.495, 13.763], [6.972, 0.313, 11.073], [9.313, 2.744, 8.903], [6.792, 6.868, 16.339], [0.502, 9.185, 8.343], [8.506, 0.815, 17.969], [4.346, 4.271, 21.825], [1.869, 2.516, 23.583], [4.678, 6.021, 23.637], [9.928, 2.513, 23.638], [1.869, 6.018, 23.584], [8.378, 2.547, 19.949], [4.162, 6.272, 18.388], [3.235, 9.518, 22.11], [7.118, 9.519, 23.582], [5.823, 7.767, 23.212], [0.572, 4.263, 23.213], [4.346, 0.769, 21.826], [1.818, 7.768, 21.624], [0.571, 7.764, 23.211], [6.298, 3.701, 16.526], [7.862, 9.504, 19.88], [0.574, 0.764, 23.213], [8.486, 9.516, 22.11], [5.521, 2.759, 13.902], [5.839, 5.781, 19.437], [9.598, 0.765, 21.825], [4.229, 2.309, 18.263], [7.068, 7.764, 21.624], [8.269, 6.906, 13.136], [1.869, 9.516, 23.583], [10.061, 7.908, 18.53], [7.12, 6.019, 23.584], [7.667, 7.295, 17.653], [0.642, 9.936, 19.249], [7.178, 4.29, 19.539], [2.705, 7.774, 18.045], [3.069, 2.392, 19.991], [1.368, 7.834, 19.533], [1.802, 4.173, 19.426], [3.235, 6.02, 22.11], [5.821, 0.767, 23.212], [4.677, 9.517, 23.637], [7.116, 2.516, 23.582], [3.924, 9.554, 18.248], [4.897, 7.536, 14.249], [9.929, 6.014, 23.635], [1.818, 4.267, 21.627], [9.446, 3.305, 15.963], [8.485, 2.514, 22.111], [8.486, 6.015, 22.11], [4.675, 2.52, 23.638], [5.2, 8.129, 18.913], [0.619, 2.351, 19.519], [0.63, 8.597, 13.222], [9.596, 4.263, 21.826], [4.316, 9.448, 16.346], [3.235, 2.519, 22.11], [7.068, 0.766, 21.626], [0.53, 5.768, 19.291], [5.82, 4.268, 23.214], [9.853, 2.542, 17.902], [7.066, 4.268, 21.627], [8.369, 6.099, 19.959], [1.818, 0.769, 21.625], [9.596, 7.766, 21.823], [7.013, 7.661, 19.54], [4.908, 5.593, 14.085], [5.372, 0.467, 18.596], [7.13, 0.921, 19.476], [3.651, 2.34, 16.33], [4.347, 7.769, 21.823], [9.928, 9.514, 23.637], [9.88, 9.817, 17.649], [2.918, 6.085, 20.033], [0.936, 4.513, 15.604], [2.921, 9.554, 20.058], [7.504, 9.363, 13.095], [8.383, 5.314, 12.261], [1.883, 7.392, 13.539], [4.694, 3.99, 15.25], [2.031, 1.444, 16.205], [0.37, 1.032, 16.968], [1.742, 0.84, 19.719], [7.959, 4.181, 16.231], [8.566, 4.46, 18.021], [9.716, 8.836, 15.915], [5.291, 6.315, 16.66], [6.587, 7.998, 15.229], [1.041, 3.727, 17.5], [9.587, 7.179, 14.942], [3.244, 7.268, 12.382], [7.843, 5.835, 15.61], [7.669, 4.148, 13.295], [9.57, 6.165, 18.28], [8.001, 5.729, 10.6], [5.946, 2.751, 19.293], [2.716, 0.806, 18.072]]}, "structure_after_r2SCAN": {"cell_angstrom": [10.5, 10.5, 29.0], "elements": "Si Si O O O O Si Si O Si Si Si O O Si O O O O O Si Si Si O Si Si O O Si Si O Si O O O O O Si Si O O O O O O O O O O O Si O Si O O O Si O O O Si O O O O O O O O Si Si O O O O O O O O Hf Hf O Hf Hf O O Hf O O Hf Hf O O O Hf O O O O O O O Hf O O Hf Hf Hf Hf O O Hf Hf O O O Hf Hf O O O O O O Hf O O Hf Hf O O O O Hf O O Hf O O O Hf O Hf O O Al Al Zr Al O Al Al O O O O O Zr O O O Al O O O", "tags": "010100010111011111010101011000001110111100011011101101011010000110011010122222112222222112211212121211111112222112212221112122121212211111221111111111111111111111111", "positions_angstrom": [[0.085, 1.847, 6.433], [1.025, 8.179, 9.494], [5.733, 1.923, 9.096], [2.381, 0.134, 15.21], [9.48, 2.924, 5.802], [9.494, 8.159, 6.373], [8.336, 3.964, 6.429], [3.581, 9.66, 14.959], [6.788, 7.422, 6.144], [3.279, 4.117, 11.245], [6.865, 1.725, 10.231], [1.771, 2.201, 13.037], [6.843, 3.628, 5.854], [4.405, 5.311, 11.228], [4.536, 6.93, 11.338], [3.083, 3.115, 12.54], [9.702, 10.508, 11.962], [1.267, 9.158, 10.786], [8.656, 5.58, 6.325], [10.429, 6.202, 16.456], [0.212, 9.227, 6.724], [0.371, 4.119, 11.288], [4.4, 2.756, 8.701], [10.048, 3.708, 9.969], [8.275, 7.118, 6.805], [8.698, 7.041, 9.886], [1.73, 0.612, 12.609], [4.267, 8.167, 5.362], [3.259, 9.254, 6.112], [3.869, 7.798, 8.48], [1.657, 8.867, 6.001], [5.261, 3.991, 6.115], [7.918, 1.566, 13.204], [10.128, 5.141, 12.231], [3.795, 4.494, 18.226], [4.216, 2.88, 5.49], [5.928, 7.493, 12.174], [8.113, 0.248, 12.297], [7.519, 8.052, 12.225], [3.62, 3.17, 10.005], [1.594, 2.156, 5.884], [10.28, 0.24, 6.237], [2.362, 7.375, 8.908], [4.655, 7.716, 9.922], [1.588, 2.597, 14.637], [8.092, 7.309, 8.425], [8.354, 1.676, 9.585], [3.061, 8.032, 14.886], [6.655, 2.91, 11.322], [3.715, 9.208, 7.683], [6.926, 2.85, 12.946], [8.154, 8.308, 10.775], [5.203, 6.975, 6.041], [2.97, 4.909, 15.483], [8.313, 3.641, 8.009], [0.547, 2.772, 12.166], [0.708, 9.908, 12.144], [0.012, 2.103, 8.035], [10.339, 7.101, 9.818], [4.516, 6.73, 7.481], [3.172, 1.799, 6.161], [5.078, 5.465, 5.416], [3.427, 1.845, 7.772], [0.941, 6.307, 14.188], [1.83, 4.771, 10.955], [3.462, 0.288, 5.605], [4.916, 3.97, 7.728], [4.548, 9.59, 13.686], [6.997, 0.351, 11.09], [9.313, 2.744, 8.903], [7.004, 6.998, 16.258], [0.502, 9.185, 8.343], [8.702, 1.007, 17.89], [4.564, 4.461, 21.738], [2.088, 2.706, 23.495], [4.897, 6.21, 23.549], [10.147, 2.703, 23.55], [2.088, 6.208, 23.496], [8.594, 2.738, 19.868], [4.393, 6.457, 18.332], [3.454, 9.707, 22.022], [7.337, 9.709, 23.494], [6.042, 7.956, 23.124], [0.79, 4.453, 23.125], [4.564, 0.958, 21.738], [2.037, 7.958, 21.537], [0.789, 7.954, 23.124], [6.476, 3.828, 16.38], [8.099, 9.692, 19.781], [0.793, 0.954, 23.125], [8.705, 9.706, 22.022], [5.571, 2.779, 13.792], [6.058, 5.973, 19.39], [9.817, 0.955, 21.737], [4.444, 2.491, 18.169], [7.287, 7.954, 21.537], [8.398, 6.977, 13.086], [2.088, 9.706, 23.495], [10.271, 8.083, 18.456], [7.338, 6.209, 23.497], [7.889, 7.41, 17.574], [0.854, 10.109, 19.181], [7.398, 4.479, 19.454], [2.93, 7.957, 17.971], [3.294, 2.567, 19.899], [1.585, 8.01, 19.446], [2.01, 4.356, 19.318], [3.453, 6.21, 22.022], [6.039, 0.957, 23.125], [4.896, 9.707, 23.549], [7.334, 2.706, 23.494], [4.153, 9.735, 18.17], [5.071, 7.643, 14.212], [10.147, 6.204, 23.547], [2.037, 4.457, 21.539], [9.642, 3.453, 15.886], [8.704, 2.704, 22.023], [8.704, 6.205, 22.022], [4.894, 2.71, 23.55], [5.438, 8.319, 18.832], [0.839, 2.527, 19.442], [0.723, 8.68, 13.248], [9.814, 4.453, 21.738], [4.534, 9.586, 16.27], [3.454, 2.709, 22.022], [7.286, 0.956, 21.538], [0.743, 5.948, 19.191], [6.039, 4.458, 23.126], [10.05, 2.71, 17.832], [7.284, 4.458, 21.539], [8.599, 6.276, 19.873], [2.037, 0.959, 21.537], [9.815, 7.956, 21.735], [7.246, 7.848, 19.453], [5.113, 5.708, 14.015], [5.583, 0.656, 18.52], [7.34, 1.114, 19.385], [3.834, 2.476, 16.257], [4.565, 7.959, 21.736], [10.147, 9.704, 23.549], [10.063, 9.99, 17.589], [3.126, 6.273, 19.951], [1.096, 4.633, 15.499], [3.141, 9.741, 19.975], [7.622, 9.409, 13.066], [8.445, 5.356, 12.28], [2.041, 7.511, 13.522], [4.857, 4.08, 15.125], [2.221, 1.57, 16.148], [0.568, 1.188, 16.918], [1.956, 1.019, 19.633], [8.136, 4.31, 16.106], [8.751, 4.628, 17.917], [9.872, 8.984, 15.877], [5.503, 6.464, 16.602], [6.772, 8.128, 15.16], [1.233, 3.902, 17.423], [9.787, 7.35, 14.852], [3.368, 7.36, 12.37], [8.051, 5.975, 15.521], [7.723, 4.197, 13.331], [9.773, 6.347, 18.174], [8.043, 5.78, 10.632], [6.179, 2.945, 19.165], [2.921, 0.974, 17.992]]}, "run_times": ["melt and quench of 2 cells with the learned potential PET-MAD, 64 runs (165 atoms): 2,112 to 6,407 s each on 4 vCPUs (AMD EPYC, Intel Xeon).", "r²SCAN relaxation, 128 runs (165 atoms): 99 to 1,020 s each on 16 vCPUs (AMD EPYC, Intel Xeon).", "HSE06 single point, 3 runs (165 atoms): 383 to 416 s each on 16 vCPUs (AMD EPYC)."]}